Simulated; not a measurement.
{"series": "Core levels of the products of the adsorption of SiH2I2 on the hydroxylated (100) faces of Si and Ge", "what_changes": "the share of Ge", "about": "These values are gathered from the members' own records, and the series may have further members that aren't given here. A pair of members is compared in the methods that have both. The methods disagree on it if two put it in opposite orders, each by more than any stated margin, and it's otherwise too close to tell if one is within that margin. Signs are counted likewise. A percentage is null where the mean size is within the margin. Agreement between methods doesn't show that they're right.", "quantities": [{"quantity": "Si 2p3/2 binding energy from the clean face's vacuum level, in eV", "methods_and_checks": ["Plane-wave PAW DFT in VASP 6.6.1, as the difference of total energies with and without a core hole, corrected on a surface for the hole's periodic images. Each functional takes the same structure, which r²SCAN+rVV10 in our DFT code relaxed, mostly from a learned potential's proposal. Each element's binding energies are tied to one measured line, so the functionals' agreement on their size shows little, and it's their changes between members that test them. The runs have a frozen core, and on our test molecules r²SCAN's 2p shifts of Al, Si, P and S were on average 6 to 7% larger than all-electron PySCF's, by up to 0.6 eV, and some metals' were off by as large a share or more. A small shift whose initial- and final-state parts nearly cancel can be off by a larger one. A member with unlike atoms of an element gives the sort that its note names. Unless the quantity names an element, that atom can be of another element from one member to the next, as the one that binds comes first. Outside metals each face has its own zero, its vacuum level, so a change of binding energy between faces includes that of their potentials, and spectra wouldn't show it as it stands. Members can differ in their site and coverage, and their own records have the known errors."], "members": [{"member": "Si₀.₅Ge₀.₅(100), with OH on each dimer's Si and H on its Ge, on alternate sides of the row", "note": "2p3/2 of Si in H2ISi, bonded to 2 H and I, and to Ge of the surface; its sort is unchecked against measurements", "r²SCAN": 105.22, "HSE06": 105.3, "PBEsol": 105.19}, {"member": "Ge(100)-(2×1), with one OH and one H on each dimer, and every OH on the same side of the row", "note": "2p3/2 of Si in HISi, bonded to H and I, and to 2 O of the surface; its sort is unchecked against measurements", "r²SCAN": 106.84, "HSE06": 106.93, "PBEsol": 106.66}], "agreement": {"margin": 0.1, "all methods": {"on_each_member's_sign": {"agree": 2, "disagree": 0}, "on_each_pair's_order": {"agree": 1, "disagree": 0}}, "HSE06 against r²SCAN": {"on_each_member's_sign": {"agree": 2, "disagree": 0}, "on_each_pair's_order": {"agree": 1, "disagree": 0}, "mean_difference": 0.085, "mean_absolute_difference_as_percent_of_the_mean_size": 0.1, "mean_absolute_difference_in_changes_between_members_as_percent_of_their_mean_size": 0.6}, "PBEsol against r²SCAN": {"on_each_member's_sign": {"agree": 2, "disagree": 0}, "on_each_pair's_order": {"agree": 1, "disagree": 0}, "mean_difference": -0.105, "mean_absolute_difference_as_percent_of_the_mean_size": 0.1, "mean_absolute_difference_in_changes_between_members_as_percent_of_their_mean_size": 9.3}}}, {"quantity": "shift from free SiH2I2's Si bonded to 2 H and 2 I, in eV", "methods_and_checks": ["Plane-wave PAW DFT in VASP 6.6.1, as the difference of total energies with and without a core hole, corrected on a surface for the hole's periodic images. Each functional takes the same structure, which r²SCAN+rVV10 in our DFT code relaxed, mostly from a learned potential's proposal. Each element's binding energies are tied to one measured line, so the functionals' agreement on their size shows little, and it's their changes between members that test them. The runs have a frozen core, and on our test molecules r²SCAN's 2p shifts of Al, Si, P and S were on average 6 to 7% larger than all-electron PySCF's, by up to 0.6 eV, and some metals' were off by as large a share or more. A small shift whose initial- and final-state parts nearly cancel can be off by a larger one. A member with unlike atoms of an element gives the sort that its note names. Unless the quantity names an element, that atom can be of another element from one member to the next, as the one that binds comes first. Outside metals each face has its own zero, its vacuum level, so a change of binding energy between faces includes that of their potentials, and spectra wouldn't show it as it stands. Members can differ in their site and coverage, and their own records have the known errors."], "members": [{"member": "Si₀.₅Ge₀.₅(100), with OH on each dimer's Si and H on its Ge, on alternate sides of the row", "note": "2p3/2 of Si in H2ISi, bonded to 2 H and I, and to Ge of the surface; counted from free SiH2I2's Si bonded to 2 H and 2 I; its sort is unchecked against measurements", "r²SCAN": -2.81, "HSE06": -2.77, "PBEsol": -2.78}, {"member": "Ge(100)-(2×1), with one OH and one H on each dimer, and every OH on the same side of the row", "note": "2p3/2 of Si in HISi, bonded to H and I, and to 2 O of the surface; counted from free SiH2I2's Si bonded to 2 H and 2 I; its sort is unchecked against measurements", "r²SCAN": -1.19, "HSE06": -1.14, "PBEsol": -1.3}], "agreement": {"margin": 0.1, "all methods": {"on_each_member's_sign": {"agree": 2, "disagree": 0}, "on_each_pair's_order": {"agree": 1, "disagree": 0}}, "HSE06 against r²SCAN": {"on_each_member's_sign": {"agree": 2, "disagree": 0}, "on_each_pair's_order": {"agree": 1, "disagree": 0}, "mean_difference": 0.045, "mean_absolute_difference_as_percent_of_the_mean_size": 2.3, "mean_absolute_difference_in_changes_between_members_as_percent_of_their_mean_size": 0.6}, "PBEsol against r²SCAN": {"on_each_member's_sign": {"agree": 2, "disagree": 0}, "on_each_pair's_order": {"agree": 1, "disagree": 0}, "mean_difference": -0.04, "mean_absolute_difference_as_percent_of_the_mean_size": 3.5, "mean_absolute_difference_in_changes_between_members_as_percent_of_their_mean_size": 8.6}}}, {"quantity": "I 3d5/2 binding energy from the clean face's vacuum level, in eV", "methods_and_checks": ["Plane-wave PAW DFT in VASP 6.6.1, as the difference of total energies with and without a core hole, corrected on a surface for the hole's periodic images. Each functional takes the same structure, which r²SCAN+rVV10 in our DFT code relaxed, mostly from a learned potential's proposal. Each element's binding energies are tied to one measured line, so the functionals' agreement on their size shows little, and it's their changes between members that test them. The runs have a frozen core, and on our test molecules r²SCAN's 2p shifts of Al, Si, P and S were on average 6 to 7% larger than all-electron PySCF's, by up to 0.6 eV, and some metals' were off by as large a share or more. A small shift whose initial- and final-state parts nearly cancel can be off by a larger one. A member with unlike atoms of an element gives the sort that its note names. Unless the quantity names an element, that atom can be of another element from one member to the next, as the one that binds comes first. Outside metals each face has its own zero, its vacuum level, so a change of binding energy between faces includes that of their potentials, and spectra wouldn't show it as it stands. Members can differ in their site and coverage, and their own records have the known errors."], "members": [{"member": "Si₀.₅Ge₀.₅(100), with OH on each dimer's Si and H on its Ge, on alternate sides of the row", "note": "3d5/2 of I, bonded to Si of the surface; its sort is unchecked against measurements", "r²SCAN": 624.23, "HSE06": 624.26, "PBEsol": 624.19}, {"member": "Ge(100)-(2×1), with one OH and one H on each dimer, and every OH on the same side of the row", "note": "3d5/2 of I, bonded to Ge of the surface; its sort is unchecked against measurements", "r²SCAN": 624.37, "HSE06": 624.39, "PBEsol": 624.32}], "agreement": {"margin": 0.1, "all methods": {"on_each_member's_sign": {"agree": 2, "disagree": 0}, "on_each_pair's_order": {"agree": 1, "disagree": 0}}, "HSE06 against r²SCAN": {"on_each_member's_sign": {"agree": 2, "disagree": 0}, "on_each_pair's_order": {"agree": 1, "disagree": 0}, "mean_difference": 0.025, "mean_absolute_difference_as_percent_of_the_mean_size": 0.0, "mean_absolute_difference_in_changes_between_members_as_percent_of_their_mean_size": 7.1}, "PBEsol against r²SCAN": {"on_each_member's_sign": {"agree": 2, "disagree": 0}, "on_each_pair's_order": {"agree": 1, "disagree": 0}, "mean_difference": -0.045, "mean_absolute_difference_as_percent_of_the_mean_size": 0.0, "mean_absolute_difference_in_changes_between_members_as_percent_of_their_mean_size": 7.1}}}, {"quantity": "shift from free SiH2I2's I bonded to Si, in eV", "methods_and_checks": ["Plane-wave PAW DFT in VASP 6.6.1, as the difference of total energies with and without a core hole, corrected on a surface for the hole's periodic images. Each functional takes the same structure, which r²SCAN+rVV10 in our DFT code relaxed, mostly from a learned potential's proposal. Each element's binding energies are tied to one measured line, so the functionals' agreement on their size shows little, and it's their changes between members that test them. The runs have a frozen core, and on our test molecules r²SCAN's 2p shifts of Al, Si, P and S were on average 6 to 7% larger than all-electron PySCF's, by up to 0.6 eV, and some metals' were off by as large a share or more. A small shift whose initial- and final-state parts nearly cancel can be off by a larger one. A member with unlike atoms of an element gives the sort that its note names. Unless the quantity names an element, that atom can be of another element from one member to the next, as the one that binds comes first. Outside metals each face has its own zero, its vacuum level, so a change of binding energy between faces includes that of their potentials, and spectra wouldn't show it as it stands. Members can differ in their site and coverage, and their own records have the known errors."], "members": [{"member": "Si₀.₅Ge₀.₅(100), with OH on each dimer's Si and H on its Ge, on alternate sides of the row", "note": "3d5/2 of I, bonded to Si of the surface; counted from free SiH2I2's I bonded to Si; its sort is unchecked against measurements", "r²SCAN": -2.41, "HSE06": -2.39, "PBEsol": -2.46}, {"member": "Ge(100)-(2×1), with one OH and one H on each dimer, and every OH on the same side of the row", "note": "3d5/2 of I, bonded to Ge of the surface; counted from free SiH2I2's I bonded to Si; its sort is unchecked against measurements", "r²SCAN": -2.27, "HSE06": -2.25, "PBEsol": -2.33}], "agreement": {"margin": 0.1, "all methods": {"on_each_member's_sign": {"agree": 2, "disagree": 0}, "on_each_pair's_order": {"agree": 1, "disagree": 0}}, "HSE06 against r²SCAN": {"on_each_member's_sign": {"agree": 2, "disagree": 0}, "on_each_pair's_order": {"agree": 1, "disagree": 0}, "mean_difference": 0.02, "mean_absolute_difference_as_percent_of_the_mean_size": 0.9, "mean_absolute_difference_in_changes_between_members_as_percent_of_their_mean_size": 0.0}, "PBEsol against r²SCAN": {"on_each_member's_sign": {"agree": 2, "disagree": 0}, "on_each_pair's_order": {"agree": 1, "disagree": 0}, "mean_difference": -0.055, "mean_absolute_difference_as_percent_of_the_mean_size": 2.4, "mean_absolute_difference_in_changes_between_members_as_percent_of_their_mean_size": 7.1}}}, {"quantity": "shift from the substrate's own line, of a surface atom that the species has changed, in eV", "methods_and_checks": ["Plane-wave PAW DFT in VASP 6.6.1, as the difference of total energies with and without a core hole, corrected on a surface for the hole's periodic images. Each functional takes the same structure, which r²SCAN+rVV10 in our DFT code relaxed, mostly from a learned potential's proposal. Each element's binding energies are tied to one measured line, so the functionals' agreement on their size shows little, and it's their changes between members that test them. The runs have a frozen core, and on our test molecules r²SCAN's 2p shifts of Al, Si, P and S were on average 6 to 7% larger than all-electron PySCF's, by up to 0.6 eV, and some metals' were off by as large a share or more. A small shift whose initial- and final-state parts nearly cancel can be off by a larger one. A member with unlike atoms of an element gives the sort that its note names. Unless the quantity names an element, that atom can be of another element from one member to the next, as the one that binds comes first. Outside metals each face has its own zero, its vacuum level, so a change of binding energy between faces includes that of their potentials, and spectra wouldn't show it as it stands. Members can differ in their site and coverage, and their own records have the known errors."], "members": [{"member": "Si₀.₅Ge₀.₅(100), with OH on each dimer's Si and H on its Ge, on alternate sides of the row", "note": "3d5/2 of surface Ge bonded to H, Si and Ge, and to Si of the species; its sort is unchecked against measurements", "r²SCAN": 0.29, "HSE06": 0.29, "PBEsol": 0.25}, {"member": "Ge(100)-(2×1), with one OH and one H on each dimer, and every OH on the same side of the row", "note": "3d5/2 of surface Ge bonded to 3 Ge, and to I of the species; its sort is unchecked against measurements", "r²SCAN": 0.49, "HSE06": 0.51, "PBEsol": 0.44}], "agreement": {"margin": 0.1, "all methods": {"on_each_member's_sign": {"agree": 2, "disagree": 0}, "on_each_pair's_order": {"agree": 1, "disagree": 0}}, "HSE06 against r²SCAN": {"on_each_member's_sign": {"agree": 2, "disagree": 0}, "on_each_pair's_order": {"agree": 1, "disagree": 0}, "mean_difference": 0.01, "mean_absolute_difference_as_percent_of_the_mean_size": 2.6, "mean_absolute_difference_in_changes_between_members_as_percent_of_their_mean_size": 10.0}, "PBEsol against r²SCAN": {"on_each_member's_sign": {"agree": 2, "disagree": 0}, "on_each_pair's_order": {"agree": 1, "disagree": 0}, "mean_difference": -0.045, "mean_absolute_difference_as_percent_of_the_mean_size": 11.5, "mean_absolute_difference_in_changes_between_members_as_percent_of_their_mean_size": 5.0}}}]}